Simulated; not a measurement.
{"series": "Guests making the same hops into vacancies of amorphous Ta₇₅Si₂₅, in which only the guest changes", "guest": "Ge", "host": "amorphous Ta₇₅Si₂₅", "what": "One Ge atom on a site of Ta, hopping into a vacancy of that site's element beside it. A real glass needn't diffuse by vacancies, which can close up, above all when it's warm.", "method": "Plane-wave PAW DFT in our DFT code, in neutral cells at the host's own lattice, with a Gaussian smearing of 0.1 eV and no vibrational terms. r²SCAN relaxed the atoms to about 0.025 eV/Å, and ran climbing-image elastic bands to 0.06, at the one k-point (¼, ¼, ¼) and without the program's default test that a top has only one unstable direction. Its energies are single points with a search for lower electronic states, on a shifted 2×2×2 mesh, with a smooth cutoff centred on 510 eV, and are extrapolated to no smearing. PBEsol and RPBE have the same structures, scaled to the host's volume in that functional, with no relaxation or search of their own, so a very low barrier can come out negative. They start from r²SCAN's state, or for a foreign guest from V to Ni afresh, with a moment on it.", "search": "The learned potential PET-MAD-S 1.6 tried 24 random vacancies, each with up to three of its nearest like atoms. 19 stayed open at both ends of a hop with a barrier, and each took its easiest such hop. r²SCAN ran 12 of them for the host's own atom, and these are among those that it confirmed. So they aren't a fair sample of all its sites, and probably favour that atom over a guest. A guest starts from that atom's band. The potential also relaxed three bowed paths for it, and r²SCAN ran the lowest that went another way, if that was about as low. Other neighbours' hops, and the vacancy's way back round the guest, weren't tried.", "definitions": "The substitution energy is that of exchanging a host atom for the guest, with both elements as reservoirs. It and the binding count from any lower state to which the host relaxed once its atom was put back (host_settled_by_eV). A vacancy's formation energy is against its own element too. The binding is positive where the guest makes the vacancy cheaper to form. The barrier is the path's top over its start. The activation over the host's own atom is the guest's barrier, less that atom's on the same hop and less the binding. An element's reference is its crystal, relaxed in each functional: diamond-type Ge; body-centred cubic Ta. A rate is (kT/h) exp(−barrier/kT), with that prefactor assumed, for a guest that is already at the start. It ignores the hop back, and so is no rate of diffusion. Neighbours lie within 0.45 Å of the sum of the two covalent radii. Charges and volumes are Bader's, and are null where the program warned of unstable basins at or beside the guest, and for Be, whose charges proved erratic. Moments are Hirshfeld's, and in a host that is otherwise no magnet a small one on the cell alone may be an artefact. atoms_near lists those within 3.6 Å of the guest, by their x, y and z from it in Å. band is at the one k-point, and gives each image's distance of the guest from its start in Å, and its energy in eV. Of the other bands, an unfinished one was usually stopped as too high, so its top is no saddle, and one to no well ends under 0.05 eV below its top. band's_warnings are the program's own codes. estimated_change_at_a_relaxed_volume_eV comes from the pressures and the bulk modulus, and isn't included in any value.", "lab_check": "This sort of host hasn't been checked. In metallic glasses, changes between guests in the main method's mean activation over the host's own atom missed those in measured activation energies of diffusion by 105% of their size.", "known_errors": "Sites differ, and one guest's barriers in one host scatter by a median 60% of their mean. A missed path leaves a barrier too high. Twice as many bowed paths from another seed moved 48 barriers by a mean of 0.000 eV (0.0% of their mean size). Going from the one k-point to the mesh moved 1309 barriers of voids and vacancies by a mean of 0.05 eV (5% of their mean size), and a 3×3×3 mesh then moved 16 voids' barriers by a mean of 0.02 eV (1% of their mean size). VASP's r²SCAN, on the same structures, differed from 23 barriers by a mean of 0.005 eV (0.5% of their mean size). The test of a top's order left 13 voids' barriers unchanged, 12 of them in metallic glasses. Three more, in trial cells of nitrides, gave no comparison, as the repeat found a lower start. No larger cell was tried.", "the_host": {"cells": "3 periodic cells with no surface, chosen from four or five for a low energy and no strong Bragg peak, though so small a cell can be partly ordered or demixed. Learned potentials quenched them from the melt (NEP89, under 1 GPa, at about 4 and 60 K/ps). The learned PET-MAD-S 1.6 annealed each briefly and kept whichever of 770 or more local disturbances, swaps of unlike atoms among them, lowered it, and r²SCAN relaxed it to about zero stress. Such a glass can still settle further, and a deposited film can be more porous, less pure or crystalline.", "atoms_in_a_cell": {"Si": 25, "Ta": 75}, "in_r²SCAN_without_spin": {"density_g_cm3": 13.92, "one_cell's_rough_bulk_modulus_GPa": 210, "states_at_the_Fermi_level_per_eV_and_atom": 0.59, "mean_Bader_charges_e": {"Si": -1.31, "Ta": 0.44}}}, "over_the_hops": {"on_Ta_sites": {"substitution_energy_eV": {"count": 4, "mean": {"r²SCAN": 0.46, "PBEsol": 0.2, "RPBE": 0.45}, "r²SCAN's_range": [-0.39, 1.69], "r²SCAN's_standard_error": 0.51, "methods'_agreement_beyond_0.05_eV": {"on_each_member's_sign": {"agree": 4, "disagree": 0}, "on_each_pair's_order": {"agree": 5, "disagree": 0, "too_close_to_tell": 1}}}, "binding_to_the_vacancy_eV": {"count": 2, "mean": {"r²SCAN": -0.13, "PBEsol": -0.14, "RPBE": -0.08}, "r²SCAN's_range": [-0.34, 0.08], "r²SCAN's_standard_error": 0.21, "methods'_agreement_beyond_0.05_eV": {"on_each_member's_sign": {"agree": 1, "disagree": 0, "too_close_to_tell": 1}, "on_each_pair's_order": {"agree": 1, "disagree": 0}}}, "barrier_eV": {"count": 2, "mean": {"r²SCAN": 0.59, "PBEsol": 0.51, "RPBE": 0.51}, "r²SCAN's_range": [0.24, 0.94], "r²SCAN's_standard_error": 0.35, "methods'_agreement_beyond_0.05_eV": {"on_each_member's_sign": {"agree": 2, "disagree": 0}, "on_each_pair's_order": {"agree": 1, "disagree": 0}}}, "activation_over_the_host's_own_atom_eV": {"count": 2, "mean": {"r²SCAN": 0.27, "PBEsol": 0.26, "RPBE": 0.16}, "r²SCAN's_range": [-0.25, 0.78], "r²SCAN's_standard_error": 0.52, "methods'_agreement_beyond_0.05_eV": {"on_each_member's_sign": {"agree": 2, "disagree": 0}, "on_each_pair's_order": {"agree": 1, "disagree": 0}}}}}, "hops": [{"hop": 1, "cell": 1, "between_sites_of": "Ta", "barrier_eV": {"r²SCAN": 0.94, "PBEsol": 0.79, "RPBE": 0.82}, "end_over_start_eV": {"r²SCAN": 0.83, "PBEsol": 0.7, "RPBE": 0.74}, "substitution_energy_eV": {"r²SCAN": -0.39, "PBEsol": -0.57, "RPBE": -0.28}, "binding_to_the_vacancy_eV": {"r²SCAN": 0.08, "PBEsol": 0.04, "RPBE": 0.13}, "activation_over_the_host's_own_atom_eV": {"r²SCAN": 0.78, "PBEsol": 0.73, "RPBE": 0.61}, "barrier_of_the_host's_own_atom_eV": {"r²SCAN": 0.08, "PBEsol": 0.02, "RPBE": 0.08}, "vacancy's_formation_energy_with_no_guest_eV": {"r²SCAN": 2.82, "PBEsol": 2.83, "RPBE": 2.61}, "log10_of_the_hop's_rate_per_s": {"100 °C": {"r²SCAN": 0.2, "PBEsol": 2.2, "RPBE": 1.8, "spread": 2.0}, "400 °C": {"r²SCAN": 6.1, "PBEsol": 7.2, "RPBE": 7.0, "spread": 1.1}}, "in_r²SCAN": {"with_no_vacancy": {"distance_from_the_site_Å": 0.4, "neighbours": {"Ta": {"count": 9, "shortest_Å": 2.65, "mean_Å": 2.85}}, "charge_e": -0.94, "volume_Å³": 18.2, "moment_μB": 0.0}, "at_the_start": {"neighbours": {"Ta": {"count": 7, "shortest_Å": 2.69, "mean_Å": 2.82}}, "charge_e": -0.8, "volume_Å³": 19.9, "moment_μB": 0.0, "atoms_near": "Ta -2.11 0.16 1.66; Ta 1.15 0.22 -2.50; Ta 2.47 1.16 0.46; Si -0.82 -1.73 -2.03; Ta -1.47 -2.33 0.52; Si -1.87 2.10 0.01; Ta 0.14 1.98 2.02; Ta 0.44 2.58 -1.28; Ta 0.51 -1.45 2.58; Ta -1.87 0.64 -2.71; Si 3.20 -1.03 -1.22"}, "at_the_top": {"neighbours": {"Si": {"count": 2, "shortest_Å": 2.63, "mean_Å": 2.69}, "Ta": {"count": 6, "shortest_Å": 2.7, "mean_Å": 2.89}}, "charge_e": -0.6, "volume_Å³": 19.9, "moment_μB": 0.0, "atoms_near": "Si 2.34 0.20 -1.20; Ta -0.56 -0.06 2.64; Si -2.01 -0.24 -1.86; Ta 1.19 2.45 0.43; Ta -2.47 -1.02 0.72; Ta 0.00 1.55 -2.40; Ta 2.57 0.24 1.47; Si 1.29 -1.80 2.11; Ta 2.20 -2.41 -0.31; Ta -0.75 -3.02 1.37"}, "moving_most_across_the_top": "the guest", "at_the_end": {"neighbours": {"Si": {"count": 2, "shortest_Å": 2.63, "mean_Å": 2.68}, "Ta": {"count": 8, "shortest_Å": 2.72, "mean_Å": 2.93}}, "charge_e": -0.68, "volume_Å³": 19.1, "moment_μB": 0.0}, "jump_Å": 2.3, "neighbours_left_behind": 3, "other_atoms_that_moved_over_1_Å": [], "band": [[0.0, 0.0], [0.1, 0.01], [0.6, 0.17], [1.2, 0.63], [1.8, 0.93], [2.1, 0.84], [2.3, 0.76]], "moved_with_spin": false, "rise_in_the_cell's_pressure_from_start_to_top_GPa": -0.23, "estimated_change_at_a_relaxed_volume_eV": {"barrier": -0.01}}}, {"hop": 2, "cell": 1, "between_sites_of": "Ta", "no_barrier": "From both sites the guest relaxed to within 1 Å of one place, so it makes no hop between them.", "no_binding": "The guest's places with and without the vacancy are 2.5 Å apart, so the difference between two sites would count as binding.", "doubts": ["At the start, the guest lies over 1 Å from its place in the hop of the host's own atom."], "substitution_energy_eV": {"r²SCAN": 1.69, "PBEsol": 1.32, "RPBE": 1.51}, "barrier_of_the_host's_own_atom_eV": {"r²SCAN": 0.61, "PBEsol": 0.51, "RPBE": 0.55}, "vacancy's_formation_energy_with_no_guest_eV": {"r²SCAN": 3.33, "PBEsol": 3.31, "RPBE": 3.03}, "in_r²SCAN": {"with_no_vacancy": {"distance_from_the_site_Å": 0.4, "neighbours": {"Si": {"count": 2, "shortest_Å": 2.42, "mean_Å": 2.47}, "Ta": {"count": 9, "shortest_Å": 2.67, "mean_Å": 3.02}}, "charge_e": -0.59, "volume_Å³": 17.6, "moment_μB": 0.0}, "at_the_start": {"neighbours": {"Si": {"count": 1, "shortest_Å": 2.67, "mean_Å": 2.67}, "Ta": {"count": 8, "shortest_Å": 2.6, "mean_Å": 2.9}}, "charge_e": -0.66, "volume_Å³": 19.0, "moment_μB": 0.0, "atoms_near": "Ta 1.56 1.23 1.68; Si -2.22 -1.46 0.22; Ta -0.71 -2.16 -1.62; Ta 2.50 0.00 -1.38; Ta 0.80 2.35 -1.43; Si -1.95 1.86 -1.11; Ta -0.43 0.39 -2.92; Ta -1.03 2.50 1.31; Ta 2.45 -1.26 1.25; Ta -0.02 -2.74 1.46; Si 1.65 -2.54 -0.80; Ta -3.39 0.86 0.71"}}}, {"hop": 3, "cell": 2, "between_sites_of": "Ta", "no_barrier": "The guest hardly rests at its start, as its path rises by under 0.05 eV, on the band or in the single points.", "no_binding": "The pair falls from its start with hardly any barrier, so that is no resting place.", "doubts": ["At the start, the guest lies over 1 Å from its place in the hop of the host's own atom."], "substitution_energy_eV": {"r²SCAN": -0.37, "PBEsol": -0.54, "RPBE": -0.24}, "barrier_of_the_host's_own_atom_eV": {"r²SCAN": 0.41, "PBEsol": 0.32, "RPBE": 0.41}, "vacancy's_formation_energy_with_no_guest_eV": {"r²SCAN": 3.22, "PBEsol": 3.25, "RPBE": 3.02}, "in_r²SCAN": {"with_no_vacancy": {"distance_from_the_site_Å": 0.4, "neighbours": {"Si": {"count": 1, "shortest_Å": 2.41, "mean_Å": 2.41}, "Ta": {"count": 9, "shortest_Å": 2.59, "mean_Å": 2.79}}, "charge_e": -1.1, "volume_Å³": 17.7, "moment_μB": 0.0}, "at_the_start": {"neighbours": {"Si": {"count": 1, "shortest_Å": 2.67, "mean_Å": 2.67}, "Ta": {"count": 5, "shortest_Å": 2.57, "mean_Å": 2.64}}, "charge_e": -0.77, "volume_Å³": 19.7, "moment_μB": 0.0, "atoms_near": "Ta -0.83 1.31 -2.05; Ta 2.02 -0.02 1.60; Ta -0.81 -1.27 2.11; Si -0.26 -1.44 -2.24; Ta -2.34 -1.12 -0.69; Ta 2.19 1.58 -0.62; Ta -0.67 -3.32 -0.20; Si 0.39 0.55 3.39; Ta 2.27 -2.62 -0.06; Si -3.09 -0.01 1.62; Ta 2.16 -0.83 -2.71"}}}, {"hop": 4, "cell": 3, "between_sites_of": "Ta", "barrier_eV": {"r²SCAN": 0.24, "PBEsol": 0.23, "RPBE": 0.2}, "end_over_start_eV": {"r²SCAN": -0.59, "PBEsol": -0.5, "RPBE": -0.47}, "substitution_energy_eV": {"r²SCAN": 0.91, "PBEsol": 0.59, "RPBE": 0.82}, "binding_to_the_vacancy_eV": {"r²SCAN": -0.34, "PBEsol": -0.33, "RPBE": -0.3}, "activation_over_the_host's_own_atom_eV": {"r²SCAN": -0.25, "PBEsol": -0.2, "RPBE": -0.29}, "barrier_of_the_host's_own_atom_eV": {"r²SCAN": 0.83, "PBEsol": 0.76, "RPBE": 0.78}, "vacancy's_formation_energy_with_no_guest_eV": {"r²SCAN": 1.88, "PBEsol": 1.84, "RPBE": 1.73}, "log10_of_the_hop's_rate_per_s": {"100 °C": {"r²SCAN": 9.6, "PBEsol": 9.8, "RPBE": 10.2, "spread": 0.6}, "400 °C": {"r²SCAN": 11.3, "PBEsol": 11.4, "RPBE": 11.7, "spread": 0.4}}, "in_r²SCAN": {"with_no_vacancy": {"distance_from_the_site_Å": 0.4, "neighbours": {"Si": {"count": 3, "shortest_Å": 2.53, "mean_Å": 2.63}, "Ta": {"count": 7, "shortest_Å": 2.63, "mean_Å": 2.83}}, "charge_e": -0.68, "volume_Å³": 16.8, "moment_μB": 0.0}, "at_the_start": {"neighbours": {"Si": {"count": 2, "shortest_Å": 2.51, "mean_Å": 2.51}, "Ta": {"count": 6, "shortest_Å": 2.71, "mean_Å": 2.86}}, "charge_e": -0.58, "volume_Å³": 18.1, "moment_μB": 0.0, "atoms_near": "Si 0.14 -0.94 2.32; Si -0.10 -0.99 -2.31; Ta -2.31 -0.78 1.20; Ta 1.37 2.27 0.63; Si -0.26 2.36 -1.41; Ta -1.51 2.12 1.03; Ta -2.46 0.17 -1.41; Ta 2.00 0.92 -1.96; Si 3.09 0.12 0.24; Ta 2.23 -1.87 -1.23"}, "at_the_top": {"neighbours": {"Si": {"count": 2, "shortest_Å": 2.43, "mean_Å": 2.43}, "Ta": {"count": 6, "shortest_Å": 2.7, "mean_Å": 3.0}}, "charge_e": -0.48, "volume_Å³": 18.8, "moment_μB": 0.0, "atoms_near": "Si -0.18 -0.20 -2.42; Si 0.05 -0.03 2.43; Ta -2.39 0.05 1.25; Ta 2.14 -1.06 -1.25; Ta -2.43 0.95 -1.35; Si 2.96 0.90 0.27; Ta 2.13 -1.50 1.75; Ta 1.89 1.71 -1.94; Ta 1.25 3.01 0.66; Si -0.36 3.07 -1.34; Ta 0.47 -3.37 -0.12; Ta -1.60 2.88 1.05"}, "moving_most_across_the_top": "the guest", "at_the_end": {"neighbours": {"Si": {"count": 2, "shortest_Å": 2.58, "mean_Å": 2.61}, "Ta": {"count": 8, "shortest_Å": 2.6, "mean_Å": 2.94}}, "charge_e": -0.67, "volume_Å³": 18.9, "moment_μB": 0.0}, "jump_Å": 2.09, "neighbours_left_behind": 4, "other_atoms_that_moved_over_1_Å": [], "band": [[0.0, 0.0], [0.4, 0.12], [0.8, 0.29], [1.1, 0.18], [1.5, -0.11], [1.8, -0.37], [2.0, -0.51], [2.1, -0.57]], "moved_with_spin": false, "rise_in_the_cell's_pressure_from_start_to_top_GPa": -0.02, "estimated_change_at_a_relaxed_volume_eV": {"barrier": 0.0}}}], "run_times": ["r²SCAN relaxations and elastic bands in our DFT code, for a hop into a vacancy, 3 runs (99 atoms): 36 to 43 s each on one H200.", "searches for lower electronic states, and single points in r²SCAN, PBEsol and RPBE, in our DFT code, 6 runs (99 to 100 atoms): 44 to 132 s each on one H200.", "a search for paths on the learned potential PET-MAD-S 1.6, 4 runs (99 atoms): 500 to 551 s each on 4 vCPUs (AMD EPYC).", "r²SCAN relaxations and elastic bands in our DFT code, for a hop into a vacancy, 5 runs (99 atoms): 23 to 42 s each on one H100.", "searches for lower electronic states, and single points in r²SCAN, PBEsol and RPBE, in our DFT code, 9 runs (99 to 100 atoms): 51 to 142 s each on one H100.", "r²SCAN relaxations in our DFT code, of a guest on the host's site, 4 runs (100 atoms): 324 to 1,102 s each on 8 vCPUs (AMD EPYC, AMD EPYC 9755, Intel Xeon).", "r²SCAN relaxation of an element's crystal in our DFT code, 2 runs (1 to 2 atoms): 7 to 11 s each on 8 vCPUs (AMD EPYC).", "PBEsol relaxation of an element's crystal in our DFT code, 2 runs (1 to 2 atoms): 6 to 8 s each on 8 vCPUs (AMD EPYC).", "RPBE relaxation of an element's crystal in our DFT code, 2 runs (1 to 2 atoms): 7 to 9 s each on 8 vCPUs (AMD EPYC)."]}